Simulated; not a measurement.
{"formula": "LaCoNiAs2", "space_group": "I-4m2", "property": "magnetic ground state among collinear orders", "method": {"name": "r²SCAN", "program": "dft", "known_error": "On metals of V to Ni other than oxides and halides in our tests, it told rightly whether a magnet has a net moment or is an antiferromagnet in 82 of 96, made strong magnets' net moments 14% too large on average, and gave moments to 13 of 22 that have no magnetic order. Its competing phases and elements may have used any of our builds. Put on one zero, their energies agreed within 0.13 meV per atom in nine of ten, but about one magnetic run in fifty ended in another state."}, "notes": ["The moments are spins alone, and a site's is that within a sphere whose radius is about 0.4 of its atom's shortest bond.", "r²SCAN puts the magnetic metals Cr, Fe and Co too low in energy beside many of their compounds, so one that has been made can seem unstable, most of all where that element is among its competing phases.", "Plain r²SCAN's moments in the antiferromagnetic metals that we tested were about right where the measured ones are large, but 1 to 2 μB too high where those are about 2 μB or less. Plain r²SCAN also gives moments, small or large, to many metals that have no magnetic order."], "caution": "Some of these results are doubtful; see the notes after them.", "structure": {"cell": {"a": 4.005, "c": 11.006}, "sites": [["La", "2a", 0, 0, 0], ["Co", "2c", 0, 0.5, 0.25], ["Ni", "2d", 0, 0.5, 0.75], ["As", "4e", 0, 0, 0.3618]], "relaxed_in": "r²SCAN", "starting_structure": "a calculated one from the Alexandria database"}, "values": {"magnetic_order": "antiferromagnetic", "kind_of_order_is_decided_in_this_method": true, "net_moment_μB_per_formula_unit": 0.0, "site_moments_μB": {"Co": [1.42, -1.42], "Ni": [0.38, -0.38], "As": [0.03, -0.03]}, "list_of_orders": [{"order": "spins opposed in none of the Co–Co pairs at 3.99 Å and half at 6.24 Å", "energy_meV_per_magnetic_atom": -6.8}, {"order": "the ground state's order (spins opposed in none of the Co–Co pairs at 3.99 Å and all at 6.24 Å)", "energy_meV_per_magnetic_atom": -6.3}, {"order": "parallel spins", "energy_meV_per_magnetic_atom": 0}, {"order": "spins opposed in 1/4 of the Co–Co pairs at 3.99 Å and 3/4 at 6.24 Å", "energy_meV_per_magnetic_atom": 33}, {"order": "spins opposed in all of the Co–Co pairs at 3.99 Å and half at 6.24 Å", "energy_meV_per_magnetic_atom": 44}]}, "ground_state": {"method": "r²SCAN", "program": "dft", "energy_above_hull_meV_per_atom": 43}, "notes_on_the_results": {"notes": ["By their coarse meshes of k-points, the list's energies can be several meV off.", "Spins are parallel out to 5.66 Å, and opposed in all of the Co–Co pairs at 6.19 Å and in none at 8.01 Å. The spins form alternating (001) layers, 5.5 Å apart.", "This is the lowest state found from eight collinear starts. The list's distances and energies, per Co, are from rougher runs with fewer k-points, on the structure relaxed from parallel spins. With the two compared states relaxed and with the full k-points, this state lies 7.1 meV per Co below parallel spins. The order that is lowest in the list has no final run to set against this one, so the pattern of the opposed spins is in doubt. The list leaves out further states, from +85 up."]}}